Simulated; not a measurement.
{"formula": "NiRuP", "space_group": "P4/nmm", "property": "plasma frequency and Fermi velocity", "method": {"name": "r²SCAN", "program": "The DFT code and BoltzTraP2 26.3.1", "known_error": "In our tests on 28 metals, its plasma frequencies missed the measured ones by 13% in the median and were mostly too high, most of all in the magnets Fe and FeSn, at 1.7 and 2.6 times the measured."}, "notes": ["BoltzTraP2 interpolated the bands from 180 irreducible k-points. The sums over the Fermi surface are at 300 K, without spin–orbit coupling. The plasma frequency is Drude's, unscreened. All electrons are taken to have one mean free path λ, which isn't calculated. Correlations that make electrons heavier are left out."], "values": {"plasma_frequency_eV": 4.21, "rms_fermi_velocity_1e5_m_per_s": 4.64, "resistivity_times_mean_free_path_1e-16_ohm_m2": 13.3, "lowest_plasma_frequency_eV": 4.14, "highest_plasma_frequency_eV": 4.25, "resistivity_times_mean_free_path_along_best_axis_1e-16_ohm_m2": 13.0, "resistivity_times_mean_free_path_along_worst_axis_1e-16_ohm_m2": 13.5}, "structure": {"origin_choice": 2, "cell": {"a": 7.59, "c": 5.329}, "sites": [["Ni", "8i", 0.25, 0.0119, 0.2413], ["Ru", "8i", 0.25, 0.5133, 0.7399], ["P", "2a", 0.75, 0.25, 0], ["P", "2c", 0.25, 0.25, 0.9741], ["P", "4e", 0, 0, 0.5]], "relaxed_in": "r²SCAN", "starting_structure": "a calculated one from the Open Quantum Materials Database"}, "ground_state": {"method": "r²SCAN", "program": "dft", "energy_above_hull_meV_per_atom": 8, "magnetic_order": "none"}, "notes_on_the_results": {"notes": ["The plasma frequency is 4.25 eV in the ab plane and 4.14 along c, with a root mean square of 4.21. On their own k-mesh, these sums have 0.40 states per eV and atom at the Fermi level.", "The resistivity times λ is 13.5 × 10⁻¹⁶ Ω m² in the ab plane and 13.0 along c, with a harmonic mean of 13.3.", "The remaining notes are on the crystal's structure and ground state.", "The crystal lies 8 meV per atom above another structure of this formula, one from Alexandria in space group F-43m."]}, "run_times": {"this_property": ["r²SCAN single point with band energies, 5 runs (24 atoms, 144 k-points): from 26 s (bands at 36 k-points) to 1.7 min (bands at 320 k-points) on 16 vCPUs (Intel Xeon), summing to 4.7 min.", "BoltzTraP2, band interpolation and Boltzmann transport, 3 runs (24 atoms, 9 bands): from 4 s (180 irreducible k-points) to 6 s (80 irreducible k-points) on 4 vCPUs (AMD EPYC), summing to 15 s.", "Together these used 76 vCPU-minutes."]}}